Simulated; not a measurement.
{"series": "Exchange of Cl in WCl5 with a co-reactant, in the gas", "what_changes": "the co-reactant", "about": "These values are gathered from the members' own records, and the series may have further members that aren't given here. A pair of members is compared in the methods that have both. The methods disagree on it if two put it in opposite orders, each by more than any stated margin, and it's otherwise too close to tell if one is within that margin. Signs are counted likewise. A percentage is null where the mean size is within the margin. Agreement between methods doesn't show that they're right.", "quantities": [{"quantity": "the reaction's enthalpy at 298 K, in kJ/mol", "methods_and_checks": ["Single points, in Gaussian bases, on PBE0-D3(BJ) structures, with shared vibrational and spin–orbit terms. CCSD(T) is in a triple-zeta basis, with MP2's correction to quadruple zeta. A member may never have been made. The check that follows covers only the members that are marked as within it. On 30 measured exchange enthalpies (nearly all the mean, per ligand, of replacing all of a centre's halides, methyls or hydrides with HF or water), ωB97M-V is off by a mean of 5 kJ/mol (11%), and passes the marks that were set beforehand."], "members": [{"member": "H2, which leaves H on the centre and gives H–Cl", "note": "WCl5 has a degenerate ground state, whose spin–orbit lowering (about 13 kJ/mol to first order) is treated only roughly, and may be missed in part or wholly. Every method shares that error.", "ωB97M-V": 73.1, "PBE0-D3(BJ)": 77.6, "r²SCAN-D4": 89.9, "ωB97M(2)": 80.3, "CCSD(T)": 77.3}, {"member": "SiH4, which leaves H on the centre and gives SiH3–Cl", "note": "WCl5 has a degenerate ground state, whose spin–orbit lowering (about 13 kJ/mol to first order) is treated only roughly, and may be missed in part or wholly. Every method shares that error.", "ωB97M-V": -0.7, "PBE0-D3(BJ)": 5.8, "r²SCAN-D4": 12.5, "ωB97M(2)": 8.3, "CCSD(T)": 4.6}, {"member": "HF, which leaves F on the centre and gives H–Cl", "note": "It's within the check. WCl5 has a degenerate ground state, whose spin–orbit lowering (about 13 kJ/mol to first order) is treated only roughly, and may be missed in part or wholly. Every method shares that error.", "ωB97M-V": -20.6, "PBE0-D3(BJ)": -9.5, "r²SCAN-D4": -21.1, "ωB97M(2)": -14.2, "CCSD(T)": -11.9}, {"member": "NH3, which leaves NH2 on the centre and gives H–Cl", "note": "WCl5 has a degenerate ground state, whose spin–orbit lowering (about 13 kJ/mol to first order) is treated only roughly, and may be missed in part or wholly. Every method shares that error.", "ωB97M-V": -22.1, "PBE0-D3(BJ)": -16.9, "r²SCAN-D4": -15.4, "ωB97M(2)": -21.3, "CCSD(T)": -24.0}, {"member": "H2O, which leaves OH on the centre and gives H–Cl", "note": "WCl5 has a degenerate ground state, whose spin–orbit lowering (about 13 kJ/mol to first order) is treated only roughly, and may be missed in part or wholly. Every method shares that error.", "ωB97M-V": -15.6, "PBE0-D3(BJ)": -6.0, "r²SCAN-D4": -11.6, "ωB97M(2)": -11.8, "CCSD(T)": -11.6}], "agreement": {"margin": 4.0, "all methods": {"on_each_member's_sign": {"agree": 4, "disagree": 0, "too_close_to_tell": 1}, "on_each_pair's_order": {"agree": 7, "disagree": 1, "too_close_to_tell": 2}}, "PBE0-D3(BJ) against ωB97M-V": {"on_each_member's_sign": {"agree": 4, "disagree": 0, "too_close_to_tell": 1}, "on_each_pair's_order": {"agree": 8, "disagree": 0, "too_close_to_tell": 2}, "mean_difference": 7.38, "mean_absolute_difference_as_percent_of_the_mean_size": 27.9, "mean_absolute_difference_in_changes_between_members_as_percent_of_their_mean_size": 8.4}, "r²SCAN-D4 against ωB97M-V": {"on_each_member's_sign": {"agree": 4, "disagree": 0, "too_close_to_tell": 1}, "on_each_pair's_order": {"agree": 8, "disagree": 0, "too_close_to_tell": 2}, "mean_difference": 8.04, "mean_absolute_difference_as_percent_of_the_mean_size": 31.2, "mean_absolute_difference_in_changes_between_members_as_percent_of_their_mean_size": 20.8}, "ωB97M(2) against ωB97M-V": {"on_each_member's_sign": {"agree": 4, "disagree": 0, "too_close_to_tell": 1}, "on_each_pair's_order": {"agree": 8, "disagree": 0, "too_close_to_tell": 2}, "mean_difference": 5.44, "mean_absolute_difference_as_percent_of_the_mean_size": 20.6, "mean_absolute_difference_in_changes_between_members_as_percent_of_their_mean_size": 9.4}, "CCSD(T) against ωB97M-V": {"on_each_member's_sign": {"agree": 4, "disagree": 0, "too_close_to_tell": 1}, "on_each_pair's_order": {"agree": 8, "disagree": 0, "too_close_to_tell": 2}, "mean_difference": 4.06, "mean_absolute_difference_as_percent_of_the_mean_size": 18.2, "mean_absolute_difference_in_changes_between_members_as_percent_of_their_mean_size": 10.7}}}, {"quantity": "the saddle point's enthalpy over the separate reactants at 298 K, in kJ/mol", "methods_and_checks": ["Single points, in Gaussian bases, on PBE0-D3(BJ) structures, with shared vibrational and spin–orbit terms. CCSD(T) is in a triple-zeta basis, with MP2's correction to quadruple zeta. A member may never have been made. The check that follows covers only the members that are marked as within it. A check on 9 measured activation energies (of β-hydride elimination from alkyls of B, Al and Ga, and of the decay of SiH4, Si2H6 and GeH4) missed its marks, as only 5 gave a saddle in PBE0. With ωB97M-V added for such saddles, 9 of the same cases give one, and ωB97M-V is off by a mean of 10 kJ/mol (6.3%), and most on Si2H6, whose saddle lies under its products. Its changes between like molecules are 83% off, and too few are clear for a verdict. Any complex of the two reactants isn't calculated here. Where a Lewis acid meets a base such as NH3 or H2O, the barrier from their complex can be higher by 100 kJ/mol or more."], "members": [{"member": "H2, which leaves H on the centre and gives H–Cl", "note": "WCl5 has a degenerate ground state, whose spin–orbit lowering (about 13 kJ/mol to first order) is treated only roughly, and may be missed in part or wholly. Every method shares that error. ", "ωB97M-V": 109.5, "PBE0-D3(BJ)": 96.5, "r²SCAN-D4": 102.6, "ωB97M(2)": 109.2, "CCSD(T)": 110.6}, {"member": "SiH4, which leaves H on the centre and gives SiH3–Cl", "note": "WCl5 has a degenerate ground state, whose spin–orbit lowering (about 13 kJ/mol to first order) is treated only roughly, and may be missed in part or wholly. Every method shares that error.", "ωB97M-V": 57.7, "PBE0-D3(BJ)": 52.3, "r²SCAN-D4": 62.6, "ωB97M(2)": 59.3, "CCSD(T)": 61.7}, {"member": "HF, which leaves F on the centre and gives H–Cl", "note": "WCl5 has a degenerate ground state, whose spin–orbit lowering (about 13 kJ/mol to first order) is treated only roughly, and may be missed in part or wholly. Every method shares that error.", "ωB97M-V": 9.9, "PBE0-D3(BJ)": 12.7, "r²SCAN-D4": -0.8, "ωB97M(2)": 12.3, "CCSD(T)": 17.6}, {"member": "NH3, which leaves NH2 on the centre and gives H–Cl", "note": "WCl5 has a degenerate ground state, whose spin–orbit lowering (about 13 kJ/mol to first order) is treated only roughly, and may be missed in part or wholly. Every method shares that error.", "ωB97M-V": 15.2, "PBE0-D3(BJ)": 11.2, "r²SCAN-D4": 10.0, "ωB97M(2)": 14.1, "CCSD(T)": 15.2}, {"member": "H2O, which leaves OH on the centre and gives H–Cl", "note": "WCl5 has a degenerate ground state, whose spin–orbit lowering (about 13 kJ/mol to first order) is treated only roughly, and may be missed in part or wholly. Every method shares that error.", "ωB97M-V": 9.9, "PBE0-D3(BJ)": 9.0, "r²SCAN-D4": 0.2, "ωB97M(2)": 8.8, "CCSD(T)": 11.9}], "agreement": {"margin": 4.0, "all methods": {"on_each_member's_sign": {"agree": 3, "disagree": 0, "too_close_to_tell": 2}, "on_each_pair's_order": {"agree": 7, "disagree": 0, "too_close_to_tell": 3}}, "PBE0-D3(BJ) against ωB97M-V": {"on_each_member's_sign": {"agree": 5, "disagree": 0}, "on_each_pair's_order": {"agree": 7, "disagree": 0, "too_close_to_tell": 3}, "mean_difference": -4.1, "mean_absolute_difference_as_percent_of_the_mean_size": 12.9, "mean_absolute_difference_in_changes_between_members_as_percent_of_their_mean_size": 14.6}, "r²SCAN-D4 against ωB97M-V": {"on_each_member's_sign": {"agree": 3, "disagree": 0, "too_close_to_tell": 2}, "on_each_pair's_order": {"agree": 9, "disagree": 0, "too_close_to_tell": 1}, "mean_difference": -5.52, "mean_absolute_difference_as_percent_of_the_mean_size": 18.5, "mean_absolute_difference_in_changes_between_members_as_percent_of_their_mean_size": 14.5}, "ωB97M(2) against ωB97M-V": {"on_each_member's_sign": {"agree": 5, "disagree": 0}, "on_each_pair's_order": {"agree": 8, "disagree": 0, "too_close_to_tell": 2}, "mean_difference": 0.3, "mean_absolute_difference_as_percent_of_the_mean_size": 3.2, "mean_absolute_difference_in_changes_between_members_as_percent_of_their_mean_size": 3.9}, "CCSD(T) against ωB97M-V": {"on_each_member's_sign": {"agree": 5, "disagree": 0}, "on_each_pair's_order": {"agree": 7, "disagree": 0, "too_close_to_tell": 3}, "mean_difference": 2.96, "mean_absolute_difference_as_percent_of_the_mean_size": 7.3, "mean_absolute_difference_in_changes_between_members_as_percent_of_their_mean_size": 7.4}}}]}